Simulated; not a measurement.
{"formula": "MoSe6ICl6", "space_group": "P-1", "property": "effective masses", "method": {"name": "r²SCAN+U+rVV10 without spin–orbit coupling or phonons, as the bare bands' conductivity masses, averaged over each edge's carriers at 300 K", "program": "The DFT code and BoltzTraP2 26.3.1"}, "notes": ["A carrier's mass is the harmonic mean over directions.", "The distance to the next band is the least at one k-point, among the states within 0.1 eV of the edge.", "A density-of-states mass is that of one band with both spins which would hold as many carriers.", "Spin–orbit coupling on its heavy atoms can change the masses markedly.", "The moments are held in their order, which a real crystal may have lost at 300 K. Another order, even of nearly the same energy, can halve or double a heavy mass.", "These masses can depend strongly on the U, and with the same U two codes differed by a quarter in one of our tests. Real carriers in such a crystal may hop as small polarons, which are left out.", "Coordinates of k are in the reciprocal axes of the conventional cell.", "The remaining notes are on the crystal's structure and ground state.", "r²SCAN+U+rVV10 can choose the wrong magnetic order, or give one to a crystal that really has none."], "caution": "Some of these results are doubtful; see the notes after them.", "structure": {"cell": {"a": 6.631, "b": 7.371, "c": 7.972, "alpha": 92.79, "beta": 98.57, "gamma": 94.92}, "sites": [["Mo", "1a", 0, 0, 0], ["Se", "2i", 0.3511, 0.7242, 0.6246], ["Se", "2i", 0.4323, 0.4798, 0.2252], ["Se", "2i", 0.4817, 0.2456, 0.6216], ["I", "1g", 0, 0.5, 0.5], ["Cl", "2i", 0.0934, 0.0164, 0.2963], ["Cl", "2i", 0.1297, 0.7161, 0.981], ["Cl", "2i", 0.3216, 0.1441, 0.9682]], "relaxed_in": "r²SCAN+U+rVV10 (U = 2.7 eV on Mo)", "starting_structure": "a guess, made by putting other elements into another crystal's structure, and relaxing or resizing it with learned potentials"}, "values": {"electron_mass_mₑ": 4.6, "electron_masses_by_direction_mₑ": {"at 24° from [1−10]": 2.9, "at 17° from the normal to the ab plane": 4.0, "at 23° from [110]": 16}, "electron_density_of_states_mass_mₑ": 3.8, "effective_density_of_conduction_states_at_300_K_per_cm3": 1.9e+20, "conduction_bottom_at": "near k = (0.14, −0.46, 0.42)", "distance_to_the_next_conduction_band_of_its_spin_eV": 0.03, "distance_to_the_conduction_bottom_of_the_other_spin_eV": 0.93, "hole_mass_mₑ": 1.9, "hole_masses_by_direction_mₑ": {"at 16° from [10−1]": 0.96, "at 13° from [101]": 2.8, "at 17° from b": 5.5}, "hole_density_of_states_mass_mₑ": 2.2, "effective_density_of_valence_states_at_300_K_per_cm3": 7.9e+19, "valence_top_at": "zone-boundary point k = (0, 0, 0.5)", "distance_to_the_next_valence_band_of_its_spin_eV": 0.1, "distance_to_the_valence_top_of_the_other_spin_eV": 0.02}, "ground_state": {"method": "r²SCAN+U+rVV10", "program": "dft", "energy_above_hull_meV_per_atom": 47, "magnetic_order": "ferromagnetic", "kind_of_order_is_decided_in_this_method": false}, "notes_on_the_results": {"notes": ["HSE06 puts the conduction bottom at Γ, so the electrons' masses may differ from these.", "The gap of these bands, 0.35 eV, is well under HSE06's, 0.89, so their edges may be other states than the real ones, or have other shapes.", "The remaining notes are on the crystal's structure and ground state.", "The magnetic order is undecided, since the lowest states are too close to rank with confidence.", "The gap depends on the order: in r²SCAN+U+rVV10 and on the same k-points, another state, with opposed spins and no net moment, has a gap that is 0.07 eV wider.", "The gap in r²SCAN+U+rVV10 may be too narrow, but a U on Mo or W can also open a gap in a crystal that is really a metal."], "on_the_method": {"known_error": "We have no test on magnets or on bands as narrow as its electrons', whose masses depend strongly on the functional and the U, and whose real carriers often hop as small polarons."}}, "run_times": {"this_property": ["r²SCAN+U+rVV10 single point with band energies, 6 runs (14 atoms, 120 k-points, spin-polarised): from 26 s (bands at 1 k-point) to 1.8 min (bands at 320 k-points) on 16 vCPUs (Intel Xeon), summing to 6.9 min.", "BoltzTraP2, band interpolation and Boltzmann transport (14 atoms, 7 bands, 602 irreducible k-points): 5 s on 4 vCPUs (AMD EPYC).", "Together these used 1.9 vCPU-hours."]}}